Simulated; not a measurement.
{"property": "adsorption energy", "adsorbate": "PH3", "adsorbate_name": "phosphine", "adsorbate_formula": "H3P", "surface": "bare TiN(100)", "series": ["Adsorption of the hydrides of Si, P, S and Cl on bare TiN(100), changing the element", "Adsorption of the hydrides of group 15 on bare TiN(100), changing the element", "Adsorption of the compounds MH3 on bare TiN(100), changing the central atom M", "Adsorption of PH3 on the bare (100) faces of cubic nitrides and carbides, changing the compound", "Adsorption of PH3 on the metals, nitrides and oxides that meet in selective deposition, changing the surface"], "definition": "The energy of the slab with one adsorbate, less those of the relaxed clean slab and the free adsorbate, so that a negative one means binding. It has no zero-point, thermal or spin–orbit term.", "method": "Plane-wave PAW DFT, with a dipole correction and Gaussian smearing of 0.2 eV, extrapolated to none. r²SCAN+rVV10 relaxed the slabs at a cutoff of 570 eV with a shifted 2×2 mesh, and their energies are single points with a Γ-centred 3×3 mesh. rev-vdW-DF2, vdW-DF2 and RPBE each relaxed the lowest structure and its references again, with no search of its own (so a looser form may be lower in it) and with the slab scaled to its own lattice, at 510 eV (570 for vdW-DF2). The free adsorbate is in a box, at Γ with 0.01 eV of smearing. The DFT code's cutoffs are the middle of a smooth edge, and its single points have its search for lower electronic states. The slab's runs have no spin.", "slab": "The slab was cut from the bulk crystal, with 4 atomic layers. The lowest 2 are held at the bulk's places. Its cell has 52 Ti and 52 N, and one adsorbate on one side, which is 0.86 per nm².", "search": "The learned potential PET-MAD with D3 and another learned potential proposed poses from 208 starts and 48 further moves. DFT took a few steps in 10 trials, and went on to relax 4. The search was for the whole molecule, and didn't look for its reactions, whose products may lie much lower. Starts were put in contact, so a barrier may lie between the gas and a structure here.", "known_errors": "Against 5 measured energies of small molecules on RuO₂, IrO₂ and TiN, r²SCAN+rVV10 failed our check. It missed them by 0.47 eV on average (41% of their mean), mostly binding too strongly. The other methods' errors in the energies were 31% in rev-vdW-DF2, 17% in vdW-DF2 and 36% in RPBE. None of those adsorbates had P. Against the RPA on its own structures, on Cu, Ru, Mo and TiN, r²SCAN+rVV10 bound molecules more strongly by 0.42 eV on average (44%, in 38 cases), and atoms and radicals by 0.45 eV (12%, in 17). rev-vdW-DF2 did so by 21% and 13%. In 70 random cases, two searches that were at least as thorough as this one differed by over 0.05 eV in five (by up to 1.2 eV, or about 50%), and in a sixth only one of them found a minimum with the molecule whole. So a lower structure is missed in a few per cent or more. In 25 cases, 1.3 to 2 times the area moved the energy by 0.02 eV on average (1%), and 0.19 at most. On ten metallic faces two more held layers moved CO's and O's energies by 0.06 eV on average (2%), and by 0.13 at most. ", "doubts": ["Some of these results are doubtful; see the notes after them."], "adsorption_energy_eV": {"r²SCAN+rVV10": -0.68, "rev-vdW-DF2": -0.62, "vdW-DF2": -0.49, "RPBE": -0.15}, "agreement": "The 4 functionals agree on the sign. They span 0.53 eV, or 78% of r²SCAN+rVV10's value.", "in_r²SCAN+rVV10": {"geometry": {"about": "A bond here is a distance within 0.4 Å of the sum of two covalent radii, or 0.3 Å with H.", "binding": "Its P is bonded to 1 Ti of the surface.", "bonds_to_the_surface": {"adsorbate P (which had bonds to 3 H) to surface Ti (which had 5 N among its neighbours)": {"ang": [2.63], "bond_index_ICOBI": [0.36]}}, "height_of_its_lowest_P_over_the_outermost_N_and_Ti_ang": 2.63, "its_most_changed_bonds_free_and_adsorbed_ang": {"P–H": [[1.419, 1.417], [1.419, 1.417], [1.419, 1.417]]}, "angles_free_and_adsorbed_deg": {"at its bonded P": [[92.8, 92.8, 92.8], [96.0, 96.1, 96.1]]}, "largest_move_in_the_slab_but_for_H_ang": {"Ti": 0.08}, "shortest_distance_to_its_periodic_images_ang": 8.74}, "parts_of_the_energy_eV": {"straining_the_slab": 0.06, "straining_the_adsorbate": 0.02, "joining_the_two_in_those_shapes": -0.76}, "rVV10's_term_within_the_whole_eV": -0.2, "bader_charges_e": {"net_on_the_adsorbate's_atoms": -0.01, "at_its_closest_bonds_before_and_after": {"adsorbate P (which had bonds to 3 H)": [1.52, 1.53], "surface Ti (which had 5 N among its neighbours)": [1.84, 1.82]}}, "dipole_of_the_free_adsorbate_debye": 0.64, "work_function_clean_and_covered_eV": [2.78, 2.47], "d_band_centre_of_the_clean_site_from_the_fermi_level_eV": {"Ti": 0.83}, "vibrations": {"about": "Harmonic and unscaled. The slab is fixed but for atoms bonded to the adsorbate (unless 6.5 or more times as heavy as their partner), so some modes are partly the slab's. The zero-point change is with all of it fixed. The adsorbed list has only modes with over 12% of their kinetic energy on the adsorbate. Modes against the surface are rough, and those under 100 cm⁻¹ aren't listed.", "free_per_cm": [2404, 2403, 2392, 1132, 1132, 1000], "adsorbed_per_cm": [2397, 2395, 2386, 1108, 1107, 989, 366, 363, 158], "change_of_zero_point_energy_on_adsorption_eV": 0.06}, "structure": {"about": "In Å, from the slab's nearest atom, with z along the outward normal.", "cell_ang": [[10.77, 0.0, 0.0], [0.0, 10.77, 0.0], [0.0, 0.0, 23.0]], "adsorbate": ["P 0.01 0.07 2.63", "H 0.36 -1.05 3.42", "H 0.85 1.00 3.30", "H -1.17 0.40 3.35"], "nearest_atoms_of_the_slab": ["Ti 0.00 0.00 0.00", "N -0.42 2.09 0.08", "N 2.09 0.42 0.07", "N -2.09 -0.41 0.07", "N 0.42 -2.08 0.07", "Ti 1.66 2.50 -0.08", "Ti -2.49 1.67 -0.08", "Ti 2.49 -1.66 -0.08", "Ti -1.66 -2.49 -0.07", "Ti 0.83 -4.14 -0.08"]}}, "as_the_other_functionals_relaxed_it": {"rev-vdW-DF2": {"lattice_longer_by_percent": 0.1, "bond_from_its_P_to_Ti_ang": 2.64}, "vdW-DF2": {"lattice_longer_by_percent": 2.5, "bond_from_its_P_to_Ti_ang": 2.74}, "RPBE": {"lattice_longer_by_percent": 1.2, "bond_from_its_P_to_Ti_ang": 2.75}}, "orbital_levels_from_the_vacuum_eV": {"about": "An empty level within 1.2 eV of the vacuum is left out.", "r²SCAN+rVV10": {"free_adsorbate": {"highest_filled": -6.95}}}, "notes_on_the_results": {"doubts": ["In r²SCAN+rVV10, the DFT code gave the warning density_in_vacuum for the slab with the adsorbate.", "In rev-vdW-DF2, the DFT code gave the warning density_in_vacuum for the slab with the adsorbate.", "In RPBE, the DFT code gave the warning density_in_vacuum for the slab with the adsorbate."]}, "runs_below": "They are those on the slab with its adsorbate, and any that ran out of memory. The references' had like inputs, and are left out with their warnings. The first steps were stopped after six on purpose, which the DFT code can call a failure.", "run_times": ["relaxations with a learned potential, and not DFT (108 atoms): 14 s on one shared H100.", "search for poses with the learned potential PET-MAD-S 1.6.0 and D3 (108 atoms): 917 s on 16 vCPUs (AMD EPYC).", "r²SCAN+rVV10 first steps from several poses in the DFT code, 3 runs (108 atoms): 378 to 960 s each on 8 vCPUs (AMD EPYC).", "r²SCAN+rVV10 relaxation, 2 runs (108 atoms): 195 to 372 s each on 8 vCPUs (AMD EPYC).", "r²SCAN+rVV10 forces at displaced structures, for vibrations, in the DFT code (108 atoms): 2,029 s on 8 vCPUs (AMD EPYC).", "run in the DFT code that needed more memory: 600 s on 8 vCPUs (AMD EPYC).", "r²SCAN+rVV10 single point (108 atoms): 408 s on 16 vCPUs (AMD EPYC).", "rev-vdW-DF2 relaxation (108 atoms): 538 s on 8 vCPUs (AMD EPYC).", "rev-vdW-DF2 single point (108 atoms): 123 s on 8 vCPUs (AMD EPYC).", "vdW-DF2 relaxation (108 atoms): 299 s on 8 vCPUs (AMD EPYC).", "vdW-DF2 single point (108 atoms): 153 s on 8 vCPUs (AMD EPYC).", "RPBE relaxation (108 atoms): 125 s on 8 vCPUs (AMD EPYC).", "RPBE single point (108 atoms): 165 s on 8 vCPUs (AMD EPYC)."]}